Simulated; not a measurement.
{"formula": "As2TeSe2", "space_group": "C2/m", "property": "point defect", "of": {"defect": "Te on As's site", "site": ["As", "4i", 0.1178, 0, 0.4333]}, "method": {"name": "r²SCAN+rVV10 supercell at one k-point, searched from several starting structures in PBEsol, corrected for its size, and set against HSE06's band edges, with the energies from a larger supercell of 100 atoms at four k-points", "program": "VASP 6.6.1, with our DFT code for the band edges and the permittivity, and pydefect 0.10.1 for the correction", "known_error": "This sort of defect wasn't checked systematically, but donors' levels deeper than 0.1 eV were 0.4 eV from measured ones on average, and anion vacancies' 0.6 eV; formation energies were 0.5 eV off for Schottky and Frenkel pairs, nearly all in halides, and a like calculation of neutral oxygen vacancies was 0.8 eV off; those tests had no larger supercell."}, "notes": ["Charges from +1 to −1 were calculated, in a supercell of 50 atoms whose images lie 9.5 Å apart. There, at one mean-value k-point, away from Γ, VASP relaxed twelve defect structures with PBEsol, and then, with r²SCAN+rVV10, the best at each charge that the defect held. A relaxation stops, often at its first step in the second functional, once it is predicted to gain under 4 meV more in the first or 8 meV in the second, and that gain is counted. One that runs out of steps may have up to 50 meV left. The size correction (after Kumagai and Oba) uses a static permittivity of 16 to 173 by axis. Of two sites it is on the one that is lowest at a charge of +1, by 0.04 eV in PBEsol. Its other charges were started only there, and on another site its levels may differ.", "Only the nearest neighbours are listed, so longer bonds may be left out.", "The remaining notes are on the crystal's structure and ground state.", "Without spin–orbit coupling, a narrow gap in r²SCAN+rVV10 of a compound of Sb, Te, Hg or Tl can be too wide as well as too narrow."], "caution": "Some of these results are doubtful; see the notes after them.", "values": {"host_band_gap_eV": 1.0, "stable_charges": [1, -1], "transition_levels": [{"charges": "+1/-1", "above_valence_band_eV": 0.62, "below_conduction_band_eV": 0.38}], "formation_energy_with_fermi_level_at_valence_band_top_eV": {"+1": 0.06, "0": 0.84, "-1": 1.3}, "formation_energy_with_fermi_level_in_mid_gap_eV": 0.56, "growth_for_these_energies": {"favours_the_defect": "most", "chemical_potentials_from_elements_at_0_K_eV": {"Te": 0.0, "As": -0.02}, "in_equilibrium_with": ["elemental Te", "solid As₂Te₃ from the Materials Project"]}, "opposite_growth": {"chemical_potentials_from_elements_at_0_K_eV": {"Te": -0.01, "As": 0.0}, "in_equilibrium_with": ["elemental As", "solid As₂Te₃ from the Materials Project"], "adds_to_formation_energy_eV": 0.03}}, "structure": {"cell": {"a": 14.327, "b": 3.842, "c": 9.507, "beta": 94.86}, "sites": [["As", "4i", 0.1178, 0, 0.4333], ["As", "4i", 0.2952, 0, 0.8632], ["Te", "4i", 0.4738, 0, 0.7213], ["Se", "4i", 0.1373, 0, 0.9653], ["Se", "4i", 0.2662, 0, 0.3298]], "relaxed_in": "r²SCAN+rVV10", "starting_structure": "a calculated one, made by putting other elements into a structure from the Materials Project or the Crystallography Open Database and relaxing it with the learned potential PET-OMat"}, "ground_state": {"method": "r²SCAN+rVV10", "program": "our DFT code", "energy_above_hull_meV_per_atom": 2, "magnetic_order": "none"}, "notes_on_the_results": {"notes": ["Aligned by the mean electrostatic potential, HSE06's valence-band top lies 0.13 eV below r²SCAN+rVV10's, and its conduction-band bottom 0.15 eV above r²SCAN+rVV10's, whose gap is 0.71 eV with the supercell's settings. These values leave out spin–orbit coupling, which narrows the ground state's gap by 0.06 eV. Unless it is said below, a deep level stays put while those edges move, so its depth changes by that edge's shift.", "With r²SCAN+rVV10, VASP also relaxed the states that the first supercell counted, and that come within 1 eV of being stable, in a larger supercell, of 100 atoms whose images lie 14.3 Å apart, and corrected them likewise. That changed their energies by −0.05 eV at +1, −0.19 eV at 0 and −0.18 eV at −1. Those relaxations had one k-point, and the energies are from a last single point on a shifted 2×2×2 mesh, which is four k-points. In the first supercell the perfect crystal's atoms relaxed by 0.18 Å (root mean square) from the structure that gives its band edges, and in the larger by only 0.01 Å. So the first move is taken to be an artefact of that cell's one k-point, and those changes include undoing it. The search for the defect's site and structures, and for the charges that it holds, was made in the first cell, so a lower site or state may have been missed, and the bond lengths that are given here are rough. The results include those changes, while the structures and the energy of any state that wasn't run there are the first cell's. Counting from the valence-band top, the first cell alone gave (+1/−1) at 0.69 eV.", "The level (+1/−1) takes more than one electron at once (negative U), and there the charge 0 lies 0.16 eV higher.", "At a charge of +1, it has 1 Se at 2.52 Å and 2 Te at 2.84 Å, where As had 1 Se at 2.42 Å and 2 Te at 2.69 Å. At a charge of −1, it has 2 Te at 2.77 Å and 1 As at 2.87 Å, where As had 1 Se at 2.42 Å and 2 Te at 2.69 Å (of which 1 Se is now 3.39 Å away), and lies 0.6 Å off the site.", "These energies put the crystal 2 meV per atom above its competing phases of other formulas, which is within the functional's error, so it is taken as level with them, which narrows the chemical potentials' range or fixes them.", "No figures are given for its capture of an electron at a charge of 0, since the atoms' relaxation between the two charges was calculated only in the first supercell, whose k-point can distort them falsely.", "At a charge of −1 at least one starting structure didn't settle, or rearranged the whole cell, and is left out."]}, "run_times": {"this_property": ["Our DFT code, r²SCAN single point, 2 runs (10 atoms): 8 s (40 k-points) and 13 s (144 k-points) on 4 vCPUs (AMD EPYC).", "Our DFT code, r²SCAN single point with band energies (10 atoms, 108 k-points, bands at 158 k-points): 12 s on 16 vCPUs (AMD EPYC).", "Our DFT code, r²SCAN single point with band energies, 4 runs (10 atoms): from 11 s (108 k-points, bands at 11 k-points) to 17 s (80 k-points, bands at 4 k-points) on 4 vCPUs (AMD EPYC), summing to 56 s.", "Our DFT code, HSE06 single point with band energies (10 atoms, 60 k-points, bands at 8 k-points): 3.5 min on 16 vCPUs (AMD EPYC).", "Our DFT code, r²SCAN DFPT Γ-point phonons, permittivity and Born charges with their ground state (10 atoms, 108 k-points, further k-points of its own for the field's response): 2.0 min on 16 vCPUs (AMD EPYC).", "Our DFT code, r²SCAN DFPT Γ-point phonons with their ground state (10 atoms, 432 k-points): 2.4 min on 16 vCPUs (AMD EPYC).", "pydefect, finite-size charge corrections, 15 runs: 2 to 4 s each on 4 vCPUs, summing to 44 s.", "Its runs, timed or not, include those on the perfect crystal, and any on an element, but not those behind its hull of competing phases."]}}